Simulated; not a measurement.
{"formula": "La2NBr2F", "space_group": "Ibam", "property": "point defect", "of": {"defect": "F vacancy"}, "method": {"name": "DD-RSH-CAM supercell at one k-point, with the atoms held where r²SCAN left them after a search in PBEsol, and corrected for its size", "program": "VASP 6.6.1, with our DFT code for the band gap and the permittivities, and pydefect 0.10.1 for the correction", "known_error": "Seven anion vacancies' levels were 0.2 eV from measured ones on average."}, "notes": ["Charges from +1 to −1 were calculated, in a supercell of 60 atoms whose images lie 12.0 Å apart. There, at one mean-value k-point, away from Γ, VASP relaxed five defect structures with PBEsol, and then, with r²SCAN, the best at each charge that the defect held. A relaxation stops, often at its first step in the second functional, once it is predicted to gain under 4 meV more in the first or 8 meV in the second, and that gain is counted. One that runs out of steps may have up to 50 meV left. The size correction (after Kumagai and Oba) uses a static permittivity of 12.2 to 18.1 by axis.", "In our tests on seven alkali halides, DD-RSH-CAM's gap was within 0.45 eV of the measured one in five, and 0.8 and 1.3 eV too wide in the two fluorides. So this gap may be too wide, and levels may lie nearer one edge or both than is given.", "The remaining notes are on the crystal's structure and ground state.", "The gap of a halide in r²SCAN is typically 25 to 35% too narrow, by our tests."], "caution": "Some of these results are doubtful; see the notes after them.", "values": {"host_band_gap_eV": 4.56, "stable_charges": [1, 0, -1], "transition_levels": [{"charges": "+1/0", "above_valence_band_eV": 2.81, "below_conduction_band_eV": 1.75}, {"charges": "0/-1", "above_valence_band_eV": 3.8, "below_conduction_band_eV": 0.75}]}, "structure": {"cell": {"a": 6.016, "b": 14.862, "c": 5.983}, "sites": [["La", "8j", 0.2154, 0.0838, 0], ["N", "4a", 0, 0, 0.25], ["Br", "8j", 0.2323, 0.3193, 0], ["F", "4b", 0.5, 0, 0.25]], "relaxed_in": "r²SCAN", "starting_structure": "a calculated one, made by putting other elements into a structure from the Materials Project or the Crystallography Open Database and relaxing it with the learned potential PET-OMat"}, "ground_state": {"method": "r²SCAN", "program": "our DFT code", "energy_above_hull_meV_per_atom": 0, "magnetic_order": "none"}, "notes_on_the_results": {"notes": ["VASP then ran DD-RSH-CAM on three of the defect's structures and on the perfect cell, with the atoms held. Those are the states that were stable in r²SCAN or might become so, and the hybrid hasn't tested any other charge. The valence-band top is the perfect cell's highest level, moved by r²SCAN's step from its k-point to the true top, and the gap of 4.6 eV is DD-RSH-CAM's by our DFT code. DD-RSH-CAM's share of exact exchange falls from 100% at short range to 22% at long range, which is the inverse of the crystal's electronic permittivity, and is half way between at 0.4 Å.", "As the Fermi level rises through the gap, the defect's charge goes from +1 to 0, then −1. (+1/0) lies 2.81 eV above the valence-band top and 1.75 eV below the conduction-band bottom. (0/−1) lies 3.80 eV above the valence-band top and 0.75 eV below the conduction-band bottom.", "Counting from the valence-band top, the study from r²SCAN's energies, in HSE06's gap of 3.8 eV, has (+1/0) at 2.31 eV; (0/−1) at 3.30 eV. That puts (+1/0) 1.45 eV and (0/−1) 0.46 eV below HSE06's conduction-band bottom.", "At a charge of +1, its 4 nearest La (at first 2.59 Å away) move about 0.15 Å outwards, its 2 nearest F (at first 2.99 Å away) move about 0.05 Å inwards, and its 2 nearest N (at first 3.01 Å away) move about 0.1 Å inwards. At a charge of 0, with one unpaired electron and 84% of the atoms' spin on four La, its 4 nearest La (at first 2.59 Å away) move about 0.05 Å outwards, its 2 nearest F (at first 2.99 Å away) move by under 0.05 Å on average, and its 2 nearest N (at first 3.01 Å away) move about 0.05 Å inwards. At a charge of −1, its 4 nearest La (at first 2.59 Å away) move about 0.05 Å inwards, its 2 nearest F (at first 2.99 Å away) move about 0.05 Å outwards, and its 2 nearest N (at first 3.01 Å away) move by under 0.05 Å on average.", "Much of the conduction-band bottom lies on La, whose 4f levels r²SCAN misplaces, so the defect's levels are less sure than usual."]}, "run_times": {"this_property": ["Our DFT code, r²SCAN DFPT permittivity and Born charges with their ground state (12 atoms, 32 k-points, further k-points of its own for the field's response): 28 s on 16 vCPUs (Intel Xeon).", "Our DFT code, RPA@r²SCAN dielectric matrix at one q-point with its ground state (12 atoms, 4 k-points, 1,116 empty bands, 150 eV screening cutoff): 41 s on 16 vCPUs (Intel Xeon).", "Our DFT code, DD-RSH-CAM single point (12 atoms, 32 k-points): 54 s on 16 vCPUs (Intel Xeon).", "Our DFT code, DD-RSH-CAM's screened stand-in single point with band energies (12 atoms, 32 k-points, bands at 1 k-point): 2.2 min on 16 vCPUs (Intel Xeon).", "Our DFT code, r²SCAN single point (12 atoms, 32 k-points): 9 s on 4 vCPUs (Intel Xeon).", "Our DFT code, HSE06 single point with band energies (12 atoms, 32 k-points, bands at 1 k-point): 82 s on 16 vCPUs (Intel Xeon).", "Our DFT code, r²SCAN single point with band energies (12 atoms, 64 k-points, bands at 4 k-points): 17 s on 4 vCPUs (Intel Xeon).", "Our DFT code, r²SCAN DFPT Γ-point phonons, permittivity and Born charges with their ground state (12 atoms, 32 k-points, further k-points of its own for the field's response): 37 s on 16 vCPUs (Intel Xeon).", "pydefect, finite-size charge corrections, 7 runs: 2 to 3 s each on 4 vCPUs, summing to 16 s.", "Its runs, timed or not, include those on the perfect crystal, and the semilocal search for the defect's structures."]}}